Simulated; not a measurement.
{"formula": "Na2CuBr4", "space_group": "C2/m", "property": "refractive index and optical absorption", "method": {"name": "r²SCAN+rVV10 by independent particles, moved to HSE06's gap, without excitons, local fields, phonons or spin–orbit coupling", "program": "dft", "known_error": "We have no test on magnets, and in our tests on 54 other crystals with direct gaps over 1.2 eV, it missed the refractive index measured below the gap by 3% on average."}, "notes": ["The onsets share the error of HSE06's gap. In our tests on 44 magnetic insulators of 3d metals, HSE06 missed the measured gap, mostly an edge of absorption, by 0.7 eV on average, and was usually too wide.", "The remaining notes are on the crystal's structure and ground state.", "Without a U, the gap in r²SCAN+rVV10 of a compound with moments on an open d shell can be several times too narrow.", "r²SCAN+rVV10 can choose the wrong magnetic order, or give one to a crystal that really has none."], "caution": "Some of these results are doubtful; see the notes after them.", "values": {"refractive_index_at_long_wavelengths": 1.84, "electronic_permittivity": 3.39, "refractive_index_at_589_nm": 1.96, "refractive_index_at_589_nm_by_polarisation": {"at 41° from c": 1.75, "along b": 2.05, "at 42° from a": 2.07}, "birefringence_at_long_wavelengths": 0.206, "birefringence_at_589_nm": 0.32, "abbe_number": null, "onset_of_direct_absorption_at_1_per_μm_eV": 2.41, "onset_above_band_gap_eV": 0.18, "onset_of_direct_absorption_at_10_per_μm_eV": 2.47, "direct_absorption_at_589_nm_per_μm": 0, "efficiency_of_an_ideal_solar_cell_0.5_μm_thick_by_direct_absorption_percent": 11.8}, "structure": {"cell": {"a": 8.27, "b": 11.269, "c": 4.074, "beta": 90.62}, "sites": [["Na", "4e", 0.25, 0.25, 0], ["Cu", "2c", 0, 0, 0.5], ["Br", "4h", 0, 0.2209, 0.5], ["Br", "4i", 0.2293, 0, 0.8794]], "relaxed_in": "r²SCAN+rVV10", "starting_structure": "a calculated one, made by putting other elements into a structure from the Materials Project or the Crystallography Open Database and relaxing it with the learned potential PET-OMat"}, "ground_state": {"method": "r²SCAN+rVV10", "program": "dft", "energy_above_hull_meV_per_atom": 41, "magnetic_order": "antiferromagnetic"}, "notes_on_the_results": {"notes": ["Every transition is moved up by 1.36 eV, which makes the least direct gap 2.41 eV, as in HSE06. The band gap in HSE06 is 2.23 eV, and without phonons nothing is absorbed between the two.", "The transition across r²SCAN+rVV10's least direct gap is forbidden or nearly so: its Kane energy 2|p|²/m is under 0.01 eV. No transition at that point up to 3.0 eV higher has a mean Kane energy of 1 eV. But absorption is strong just above that gap, so the transition across the least direct gap doesn't describe the edge.", "The polarisations' onsets lie close together: their spread, from where one reaches 1 per μm to where all do, is 0.03 eV.", "Up to 9 eV, the mean ε₂, smoothed by 0.1 eV, has peaks of 1.5 at 3.3 eV and 2.2 at 4.8 eV.", "The mean index doesn't rise from 656 nm to 486, where it is 1.93 and 1.80, so it has no Abbe number.", "Sunlight (AM1.5G) offers 10.1 mA/cm² above the band gap of 2.23 eV, of which a film 500 nm thick on a mirror, with no reflection at its front, absorbs 6.7 by direct transitions. With only the radiative loss of a perfect absorber with that gap, a film's efficiency would be 11.8%. That is as uncertain as the absorption near the edge.", "The shift exceeds the gap that it corrects, so the strength of the absorption near the edge is uncertain. Where that absorption is strong, the index is uncertain too, even at long wavelengths. In a magnet one shift for all transitions is crude, and those within an ion's own shell, which colour many such crystals, are missing."]}, "run_times": {"this_property": ["HSE06 single point with band energies (14 atoms, 3×3×3 k-mesh, bands at 6 k-points, spin-polarised): 54 s on 16 vCPUs (Intel Xeon).", "r²SCAN+rVV10 single point with independent-particle optics (14 atoms, 120 k-points, 134 bands, k·p interpolation between the k-points, spin-polarised): 77 s on 16 vCPUs (Intel Xeon).", "r²SCAN+rVV10 single point with independent-particle optics (14 atoms, 120 k-points, 1 k-point for the optics, 22 empty bands, spin-polarised): 23 s on 16 vCPUs (AMD EPYC).", "Together these used 41 vCPU-minutes."]}}